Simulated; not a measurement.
{"molecule": "Fe(C2Me2)(CO)4", "what": "The cross section and rate for the ionisation of (2-butyne)tetracarbonyliron by electrons, with its polarisability, in the gas", "formula": "C8H6FeO4", "ligands": {"C2Me2": "2-butyne", "CO": "carbonyl"}, "about": "Each species is calculated as one molecule in vacuum, in its lowest form found. Molecules are chosen to fill series, and some have never been made.", "series": ["The ions of M(C2Me2)(CO)4, in the gas", "The ions of Fe(CO)4L (L neutral), in the gas"], "method": {"structure": "The lowest form found of the neutral, a singlet, from starts that the learned potential OrbMol-v2 proposed. It was relaxed in ωB97X-D3(BJ), in PySCF.", "cross_section": "The binary-encounter-Bethe (BEB) model of Kim and Rudd (Phys. Rev. A 50, 3954), a formula with no fitted constant, on the binding and kinetic energies of Hartree–Fock orbitals from PySCF 2.15.1. Those are in def2-TZVP. The level with the largest share (98%) of the orbital that ωB97X-D3(BJ)'s ion lacks is moved to ωB97M-V's vertical ionisation energy, as is any that lies above that, and the others keep Hartree–Fock's energies, which are often too deep. The rates depend strongly on those levels, so they're rougher than the peak. It's the total over all the ions that a collision gives, but leaves out excitation followed by autoionisation. Orbitals of like energies are listed together. Atoms beyond Ne have that basis uncontracted, and SBKJC core potentials, after Huo and Kim (Chem. Phys. Lett. 319, 576). Ionisation from those cores is left out.", "on_G₀W₀'s_levels": "The same sum, on ωB97X-D3(BJ)'s orbitals in that basis, with their binding energies from PySCF's G₀W₀ (density-fitted, by analytic continuation), and with no level moved. Each estimates a band of the photoelectron spectrum, without spin–orbit coupling, though beyond about 20 eV a real band often breaks up into satellites. Levels that DFT puts deeper than 40 eV only keep DFT's energies, and are marked so. A level's make-up is Löwdin's, in the free atoms' orbitals.", "dipole_and_polarisability": "ωB97M-V without its VV10 term, in PySCF, with all electrons in x2c-TZVPPall and diffuse functions. The polarisability is the electronic part alone, from the dipole in small static fields."}, "checks_against_measurements": ["On 1 measured peak cross section of a transition metal's compound, BEB on Hartree–Fock's levels is off by 0.30 Å² (2.0%), but that is too few to judge. BEB on G₀W₀'s levels is off by 9.7%.", "The rates, and the cross sections away from the peak, aren't checked.", "On 23 measured first photoelectron bands of transition metals' compounds (mostly closed shells), G₀W₀ is off by a mean of 0.25 eV (2.6%) and at most 0.7 eV, which passes the limit of 5% that was set beforehand. Their deeper levels aren't checked.", "On 16 measured polarisabilities (of hydrides, halides, three metallocenes and OsO4), ωB97M-V is off by a mean of 0.31 Å³ (3.6%), which passes the limit of 6% that was set beforehand, as do its trends. It had no case like this one, so this counts as unchecked."], "doubts": ["Some of these results are doubtful; see the notes after them."], "vertical_ionisation_energy_eV": {"ωB97M-V": 7.68, "PBE0-D3(BJ)": 7.84, "r²SCAN-D4": 8.01, "B2GP-PLYP-D3(BJ)": 9.01}, "Hartree–Fock_orbitals_[binding_eV,kinetic_eV,electrons]": [[7.7, 75.4, 2, "moved to the ionisation energy"], [9.4, 47.4, 2], [10.2, 66.7, 2], [11.8, 112.1, 2], [12.6, 151.8, 2], [13.5, 150.8, 2], [15.4, 26.4, 4], [15.8, 32.1, 4], [16.0, 34.2, 2], [16.7, 54.4, 2], [16.8, 60.3, 4], [17.4, 53.9, 6], [17.9, 45.8, 4], [17.9, 53.1, 8], [19.5, 53.8, 2], [21.9, 70.7, 6], [22.9, 57.7, 2], [24.9, 39.9, 2], [27.0, 36.1, 2], [29.1, 41.5, 2], [41.2, 77.6, 8], [74.1, 104.0, 6], [114.5, 56.5, 2], [307.7, 436.0, 16], [562.2, 794.4, 8]], "BEB_cross_section_Å²": {"8 eV": 0.0406, "10 eV": 0.377, "12 eV": 1.02, "15 eV": 2.1, "20 eV": 5.38, "30 eV": 12.3, "50 eV": 19.1, "70 eV": 21.5, "100 eV": 22.0, "200 eV": 18.8, "500 eV": 11.8, "1000 eV": 7.38}, "its_peak": {"eV": 92, "Å²": 22.0}, "BEB_rate_coefficient_for_Maxwellian_electrons_m³_per_s": {"kT = 2 eV": {"value": 5.5e-16, "with_the_methods'_highest_and_lowest_ionisation_energies": [3.7e-16, 5.5e-16]}, "kT = 3 eV": {"value": 3.6e-15, "with_the_methods'_highest_and_lowest_ionisation_energies": [2.9e-15, 3.6e-15]}, "kT = 5 eV": {"value": 2.2e-14, "with_the_methods'_highest_and_lowest_ionisation_energies": [2e-14, 2.2e-14]}, "kT = 10 eV": {"value": 1.2e-13, "with_the_methods'_highest_and_lowest_ionisation_energies": [1.2e-13, 1.2e-13]}}, "on_G₀W₀'s_levels": {"G₀W₀_levels_[binding_eV,kinetic_eV,electrons,make-up]": [[7.8, 98.3, 2, "44% Fe 3d, 33% C 2p"], [8.0, 115.3, 2, "54% Fe 3d, 23% C 2p"], [8.3, 88.8, 2, "56% C 2p, 32% Fe 3d"], [9.0, 141.8, 2, "75% Fe 3d"], [10.0, 102.8, 2, "48% Fe 3d, 27% C 2p"], [10.4, 61.5, 2, "63% C 2p, 20% Fe 3d"], [14.2, 46.1, 2, "38% C 2p, 24% C 2s"], [14.4, 68.5, 2, "29% O 2p, 26% C 2s"], [14.7, 27.3, 4, "61% C 2p, 34% H 1s"], [14.7, 46.3, 2, "46% C 2p"], [14.7, 58.9, 2, "37% C 2p, 21% Fe 3d"], [14.9, 40.6, 4, "61% C 2p"], [15.4, 55.3, 6, "67% O 2p, 29% C 2p"], [16.0, 50.4, 6, "53% O 2p, 38% C 2p"], [16.1, 53.2, 4, "55% O 2p, 35% C 2p"], [16.4, 39.8, 2, "56% C 2p"], [16.7, 58.6, 2, "49% O 2p, 21% C 2p"], [18.6, 71.8, 4, "54% O 2p"], [19.0, 69.2, 2, "52% O 2p, 20% C 2s"], [19.4, 55.1, 2, "32% C 2s, 23% O 2p"], [22.0, 41.2, 2, "38% C 2p, 37% C 2s"], [23.8, 37.2, 2, "53% C 2s, 26% H 1s"], [25.0, 42.2, 2, "74% C 2s"], [34.6, 78.7, 8, "57% O 2s"], [63.6, 103.6, 6, "98% Fe 3p", "DFT's"], [98.9, 56.2, 2, "94% Fe 3s", "DFT's"], [281.6, 435.4, 16, "99% C 1s", "DFT's"], [525.2, 793.7, 8, "100% O 1s", "DFT's"]], "BEB_cross_section_Å²": {"8 eV": 0.0227, "10 eV": 0.628, "12 eV": 1.56, "15 eV": 2.96, "20 eV": 7.79, "30 eV": 15.9, "50 eV": 23.5, "70 eV": 25.9, "100 eV": 26.2, "200 eV": 22.3, "500 eV": 13.9, "1000 eV": 8.64}, "its_peak": {"eV": 89, "Å²": 26.3}, "BEB_rate_coefficient_for_Maxwellian_electrons_m³_per_s": {"kT = 2 eV": 8.2e-16, "kT = 3 eV": 5.2e-15, "kT = 5 eV": 3.1e-14, "kT = 10 eV": 1.6e-13}, "agreement": "Its first level, at 7.77 eV, is 1% above ωB97M-V's vertical ionisation energy. Its peak is 20% above that on Hartree–Fock's levels, and its rate at kT = 3 eV is 46% above theirs."}, "in_ωB97M-V": {"dipole_moment_D": 2.23, "mean_polarisability_Å³": 20.2}, "atoms_in_ωB97X-D3(BJ)_Å": "Fe 0.000 0.000 0.000; C 1.292 -1.476 2.605; C 0.167 -0.822 1.902; C -1.008 -0.387 1.776; C -2.394 -0.106 2.212; H 0.997 -1.786 3.620; H 1.634 -2.364 2.052; H 2.152 -0.792 2.684; H -3.119 -0.597 1.544; H -2.600 0.975 2.180; H -2.565 -0.465 3.240; C 1.604 -0.200 -0.782; O 2.629 -0.335 -1.271; C -0.549 -1.660 -0.523; O -0.900 -2.711 -0.789; C 0.492 1.574 0.782; O 0.784 2.531 1.327; C -1.175 0.816 -1.085; O -1.932 1.333 -1.770", "notes_on_the_results": {"doubts": ["The double hybrid lies 1.00 eV outside the other functionals' range for the vertical ionisation energy. Either side may be wrong, as where one determinant describes a species badly.", "In r²SCAN-D4, Fe(C2Me2)(CO)4⁺ at the neutral's structure slid away from the electronic state that it started in."]}, "run_times": ["ωB97X-D3(BJ) relaxations of a neutral species, with its vibrations, and its single points in four functionals and with spin–orbit coupling, and its ions at that structure, its Hartree–Fock orbitals and its dipole in small fields, in PySCF (19 atoms): 1,478 s on 16 vCPUs (AMD EPYC).", "ωB97X-D3(BJ) single points of a neutral and its cation, with the neutral's Hartree–Fock orbitals and G0W0 levels, in PySCF (19 atoms): 487 s on 16 vCPUs (Intel Xeon)."]}